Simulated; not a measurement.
{"formula": "Cs2PdBi2", "space_group": "Cmcm", "property": "relaxed structure and formation energy", "method": {"name": "r²SCAN+rVV10", "program": "dft", "known_error": "On compounds with a large volume per atom in our tests, it missed measured formation enthalpies by 0.06 eV per atom and volumes by 1.7% on average. Its competing phases and elements may have used one too. Put on one zero, their energies agreed within 0.13 meV per atom in nine of ten, but about one magnetic run in fifty ended in another state."}, "notes": ["A learned potential took the relaxation's first steps, and DFT finished it. No distortion of lower symmetry was looked for, except any that an order of spins or orbitals brings, so the crystal may be unstable against one.", "The values with spin–orbit coupling rest on a further run, with no atom moved. All the others leave it out.", "The hull is built from a list of measured and predicted phases of these elements, in the same method. Most of those were relaxed by a learned potential and then loosely by DFT, which in a few left the potential's cell as it was.", "In our tests the cohesive energies of 22 transition metals missed by 0.4 eV per atom on average, and a compound carries its elements' errors in proportion.", "Without spin–orbit coupling, which lowers free atoms of Tl, Pb, Bi and Po, the cohesive energy is too high.", "A label such as Cs1 counts that element's sites, in the structure's order.", "Our list of phases has no other structure of this formula, so none was compared."], "caution": "Some of these results are doubtful; see the notes after them.", "values": {"formation_energy_eV_per_atom": -0.508, "energy_above_hull_meV_per_atom": 0, "cohesive_energy_eV_per_atom": 2.73, "band_gap_eV": 0.8, "gap_is_direct": false, "least_direct_gap_eV": 0.96, "density_g_per_cm3": 6.58, "volume_Å3_per_atom": 39.86, "magnetic_order": "none", "formation_energy_with_spin_orbit_eV_per_atom": -0.503, "band_gap_with_spin_orbit_eV": 0.71, "least_direct_gap_with_spin_orbit_eV": 0.82, "dimensions_of_bonding": 3, "is_polar": false, "nearest_neighbours_Å": {"Pd–Bi": 2.75, "Cs–Pd": 3.41, "Cs–Bi": 3.88}, "neighbours": {"Cs1": "2 Pd at 3.41 Å (61° apart), 6 Bi (2 at 3.88 and 4 at 4.02 Å) and 4 Cs (2 at 4.01 and 2 at 4.59 Å) [2 more Bi at 4.71 Å]", "Cs2": "8 Bi (2 at 3.93, 4 at 4.17 and 2 at 4.65 Å), 6 Cs (2 at 4.01, 2 at 4.59 and 2 at 4.77 Å) and 4 Pd at 4.48 Å", "Pd": "4 Bi at 2.75 Å and 2 Cs at 3.41 Å", "Bi": "2 Pd at 2.75 Å, 1 Bi at 2.96 Å and 8 Cs at 3.88 to 4.71 Å [3 more Bi at 4.63 Å]"}, "shortest_distances_of_other_pairs_Å": {"Pd–Pd": 3.46}, "lowest_mixture_of_other_formulas": [{"formula": "CsBi", "space_group": "P2_1/c", "share_of_atoms": 0.48, "formation_energy_eV_per_atom": -0.541, "structure_is_from": "the Materials Project"}, {"formula": "Pd5Bi2", "space_group": "C2/m", "share_of_atoms": 0.28, "formation_energy_eV_per_atom": -0.272, "structure_is_from": "the Materials Project"}, {"formula": "Cs2Bi", "space_group": "Pnma", "share_of_atoms": 0.24, "formation_energy_eV_per_atom": -0.561, "structure_is_by_analogy": true}], "energy_above_that_mixture_meV_per_atom": -38}, "structure": {"cell": {"a": 7.584, "b": 15.172, "c": 6.929}, "sites": [["Cs", "4c", 0, 0.1933, 0.25], ["Cs", "4c", 0, 0.6081, 0.25], ["Pd", "4a", 0, 0, 0], ["Bi", "8g", 0.195, 0.8986, 0.25]], "relaxed_in": "r²SCAN+rVV10", "before_relaxation": {"source": "a calculated one from the Materials Project", "space_group": "Cmcm", "cell": {"a": 7.767, "b": 15.4, "c": 7.004}, "sites": [["Cs", "4c", 0, 0.1939, 0.25], ["Cs", "4c", 0, 0.6053, 0.25], ["Pd", "4a", 0, 0, 0], ["Bi", "8g", 0.1907, 0.9004, 0.25]]}}, "notes_on_the_results": {"notes": ["The formation energy is relative to bcc Cs, fcc Pd (ferromagnetic in r²SCAN+rVV10, unlike the real metal; the moments lower it by about 10 meV per atom) and rhombohedral Bi.", "The relaxed crystal is itself among the listed phases, one from the Materials Project, and the Materials Project or the COD lists a sample in its space group.", "No moments survive from a start with parallel spins.", "The band gap is indirect, from the zone-boundary point k = (0, 0, 0.5) to a point near k = (0.48, 0, 0). The least direct gap lies at a point near k = (0.48, 0, 0). Here k is in the reciprocal axes of the conventional cell.", "Spin–orbit coupling changes the gap little, and narrows the direct gaps little on average, so the bands are taken not to be inverted by it.", "Spin–orbit coupling narrows the gap in r²SCAN+rVV10 little, if at all. In our tests on such compounds of Pb, Bi or Po, that gap was typically 20 to 30% narrower than HSE06's, which may itself be too wide."]}, "run_times": {"relaxation_and_ground_state": ["r²SCAN+rVV10 single point, 3 runs (10 atoms): from 9 s (36 k-points) to 23 s (24 k-points, spin-polarised) on 4 vCPUs (AMD EPYC), summing to 54 s.", "r²SCAN+rVV10 relaxation, 2 runs (10 atoms): 9 s (90 k-points, 2 steps) and 11 s (48 k-points, 7 steps) on 16 vCPUs (AMD EPYC).", "r²SCAN+rVV10 single point with band energies, 3 runs (10 atoms, 72 k-points): from 10 s (bands at 34 k-points) to 20 s (bands at 76 k-points) on 16 vCPUs (AMD EPYC), summing to 42 s.", "r²SCAN+rVV10 single point with band energies (10 atoms, 72 k-points, bands at 8 k-points): 12 s on 4 vCPUs (AMD EPYC).", "r²SCAN+rVV10+SOC single point with band energies, 2 runs (10 atoms, 36 k-points): 15 s (bands at 11 k-points) and 17 s (with a search for the band edges over many further k-points) on 16 vCPUs (AMD EPYC).", "Together these used 29 vCPU-minutes."]}}